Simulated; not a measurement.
{"formula": "Sb", "space_group": "Im-3m", "property": "plasma frequency and Fermi velocity", "method": {"name": "r²SCAN+rVV10", "program": "The DFT code and BoltzTraP2 26.3.1", "known_error": "In our tests on 28 metals, its plasma frequencies missed the measured ones by 13% in the median and were mostly too high, most of all in the magnets Fe and FeSn, at 1.7 and 2.6 times the measured."}, "notes": ["BoltzTraP2 interpolated the bands from 256 irreducible k-points. The sums over the Fermi surface are at 300 K, without spin–orbit coupling. The plasma frequency is Drude's, unscreened. All electrons are taken to have one mean free path λ, which isn't calculated. Correlations that make electrons heavier are left out."], "caution": "The crystal's structure or ground state is in some doubt; see the notes after the results.", "structure": {"cell": {"a": 3.757}, "sites": [["Sb", "2a", 0, 0, 0]], "relaxed_in": "r²SCAN+rVV10", "starting_structure": "a calculated one from the Materials Project"}, "values": {"plasma_frequency_eV": 11.67, "rms_fermi_velocity_1e5_m_per_s": 15.3, "resistivity_times_mean_free_path_1e-16_ohm_m2": 5.59}, "ground_state": {"method": "r²SCAN+rVV10", "program": "dft", "energy_above_hull_meV_per_atom": 319, "magnetic_order": "none"}, "notes_on_the_results": {"notes": ["On their own k-mesh, these sums have 0.59 states per eV and atom at the Fermi level.", "The remaining notes are on the crystal's structure and ground state.", "Another structure of this formula, a measured one (COD 9009655) in space group R-3m, whose strongest bonds, judged by their lengths, form layers, lies 319 meV per atom below the crystal."]}, "run_times": {"this_property": ["r²SCAN+rVV10 single point with band energies, 3 runs (1 atom, 12×12×12 k-mesh): from 5 s (bands at 104 k-points) to 11 s (bands at 320 k-points) on 4 vCPUs, summing to 21 s.", "BoltzTraP2, band interpolation and Boltzmann transport, 2 runs (1 atom, 3 bands): 8 s (104 irreducible k-points) and 8 s (256 irreducible k-points) on 4 vCPUs (AMD EPYC).", "Together these used 2.5 vCPU-minutes."]}}